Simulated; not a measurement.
{"formula": "WSe2", "space_group": "P6_3mc", "property": "large polarons", "method": {"name": "r²SCAN+rVV10, by Fröhlich's model and Feynman's solution of it, from the band masses, the Born charges and the vibrations at Γ, with the response to a field in r²SCAN", "program": "dft", "known_error": "In our tests on six simple semiconductors and halides, the electrons' coupling lay within 20% of the value that follows from measurements in five (listed by Devreese, arXiv:cond-mat/0004497) and was half of it in CuCl (whose measured phonon we took from memory), and holes, edges of d or f bands and compounds of Pb, Bi or Po weren't tested."}, "notes": ["Spin–orbit coupling is left out. Where an edge is made of the levels of W or Se, other than s levels, it can change that carrier's mass severalfold, and the other values change with the mass.", "Masses are in electron masses, at the polar phonons' energy from each band edge, and α is the Fröhlich coupling. The model leaves out short-range forces, which can trap a carrier whatever its α.", "Here k is in the reciprocal vectors of the cell that is given.", "The remaining notes are on the crystal's structure and ground state.", "The gap in r²SCAN+rVV10 is typically 20 to 30% too narrow, by our tests."], "caution": "Some of these results are doubtful; see the notes after them.", "structure": {"cell": {"a": 3.303, "c": 26.5}, "sites": [["W", "2b", "1/3", "2/3", 0], ["W", "2b", "1/3", "2/3", 0.2517], ["Se", "2a", 0, 0, 0.0628], ["Se", "2a", 0, 0, 0.4372], ["Se", "2b", "1/3", "2/3", 0.6889], ["Se", "2b", "1/3", "2/3", 0.8145]], "relaxed_in": "r²SCAN+rVV10", "starting_structure": "a calculated one from the Open Quantum Materials Database"}, "values": {"electron_frohlich_coupling": 0.014, "electron_polaron_binding_meV": 0.42, "electron_polaron_mass_m_e": 0.55, "hole_frohlich_coupling": 0.017, "hole_polaron_binding_meV": 0.52, "hole_polaron_mass_m_e": 0.84, "mean_longitudinal_polar_phonon_meV": 30}, "ground_state": {"method": "r²SCAN+rVV10", "program": "dft", "energy_above_hull_meV_per_atom": 5, "magnetic_order": "none"}, "notes_on_the_results": {"notes": ["ε∞ is 11.61 and ε₀ is 11.7, and 1/ε∞ − 1/ε₀, as a mean over directions, is 0.000875. The longitudinal polar modes that screen most lie between 31 and 38 meV.", "Electrons, at a point near k = (0.18, 0.18, 0): the conductivity mass is 0.55, and α uses ⟨√m⟩² = 0.55. Summed over the polar modes, α is 0.01, and with a mean phonon of 30 meV the length √(ħ/2mω) is 15.1 Å. The polaron is bound by 0.42 meV, and its mass is 0.55.", "Holes, at Γ: the conductivity mass is 0.84, and α uses ⟨√m⟩² = 0.84. Summed over the polar modes, α is 0.02, and with a mean phonon of 30 meV the length √(ħ/2mω) is 12.2 Å. The polaron is bound by 0.52 meV, and its mass is 0.84.", "The lowest vibration at Γ, at 10 cm⁻¹, is too near zero to tell whether the crystal would distort.", "With so narrow a calculated gap, ε∞ and a light band's mass can be far off, and the polarons' values with them.", "The remaining notes are on the crystal's structure and ground state.", "The crystal lies 5 meV per atom above another structure of this formula, a measured one (COD 9012193) in space group P6_3/mmc."]}, "run_times": {"this_property": ["r²SCAN+rVV10 finite-difference Γ-point phonons with their ground state (12 atoms, 64 k-points): 25 s on 16 vCPUs (AMD EPYC).", "r²SCAN DFPT permittivity and Born charges with their ground state (12 atoms, 64 k-points, 242-point k-mesh for the density and further k-points of its own for the field's response): 61 s on 16 vCPUs (AMD EPYC).", "r²SCAN+rVV10 single point with band energies (12 atoms, 49 k-points, bands at 99 k-points): 17 s on 16 vCPUs (Intel Xeon).", "r²SCAN+rVV10 single point with band energies, 3 runs (12 atoms, 49 k-points): from 15 s (bands at 1 k-point) to 50 s (bands at 42 k-points) on 4 vCPUs (Intel Xeon), summing to 85 s.", "Together these used 33 vCPU-minutes."]}}